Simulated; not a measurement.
{"formula": "La12InSi6", "space_group": "Im-3", "property": "Bader charges", "method": {"name": "r²SCAN, with Bader's analysis of the density", "program": "our DFT code", "known_error": "In our tests on over 100 crystals, our DFT code's and VASP's mean charges of an element differed by 0.01 e in the median, and by about 0.3 e at most, in perchlorates, where our DFT code's match a calculation with all the electrons."}, "notes": ["A Bader charge is not an oxidation state: in a salt it's usually smaller, and in an alloy it also counts how the atoms share the space.", "Our own script averages the atoms' charges, and gives any maximum of the density on a bond between two like atoms of a non-metal or metalloid to those atoms.", "Electrons between the atoms, as in an electride, count as an atom's unless the density has a maximum there."], "values": {"mean_charges_e": {"La": 1.01, "In": -2.19, "Si": -1.52}, "mean_basin_volumes_Å3": {"La": 29.6, "In": 50.6, "Si": 29.1}, "electrons_outside_the_atoms_per_formula_unit": 0.79}, "structure": {"cell": {"a": 10.571}, "sites": [["La", "24g", 0, 0.1888, 0.299], ["In", "2a", 0, 0, 0], ["Si", "12e", 0.1111, 0, 0.5]], "relaxed_in": "r²SCAN", "starting_structure": "a calculated one from the Alexandria database"}, "ground_state": {"method": "r²SCAN", "program": "our DFT code", "energy_above_hull_meV_per_atom": 45, "magnetic_order": "none"}, "notes_on_the_results": {"notes": ["The density has maxima away from the nuclei, whose 0.79 electrons per formula unit belong to no atom."]}, "run_times": {"this_property": ["Our DFT code, r²SCAN single point with Bader charges (19 atoms, 6×6×6 k-mesh): 18 s on 16 vCPUs (AMD EPYC)."]}}